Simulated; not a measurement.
{"formula": "Tl2ZnSiSe4", "space_group": "I-42m", "property": "band gap", "method": {"name": "HSE06, without phonons or spin–orbit coupling, but for the values that name the coupling", "program": "dft", "known_error": "In our tests on 56 compounds of Tl, Pb or Bi, HSE06 without spin–orbit coupling missed the measured gap by 0.5 eV on average, and was usually too wide."}, "notes": ["HSE06's band edges were sought on its k-mesh, at points where the ground state's bands lie at or near their edges, and where its own levels pointed to a narrower gap. So a place that symmetry doesn't fix is usually taken from those bands, and is only rough.", "The change that spin–orbit coupling makes to the gap is from HSE06 made self-consistent with it.", "In our tests on 16 gaps under 4 eV, HSE06 with the coupling was 0.2 eV narrower than measured on average, and it can be 1 eV narrower in an ionic crystal.", "Coordinates of k are in the reciprocal axes of the conventional cell."], "structure": {"cell": {"a": 8.006, "c": 6.359}, "sites": [["Tl", "4c", 0, 0.5, 0], ["Zn", "2a", 0, 0, 0], ["Si", "2b", 0, 0, 0.5], ["Se", "8i", 0.1578, 0.1578, 0.2727]], "relaxed_in": "r²SCAN+rVV10", "starting_structure": "a calculated one, made by putting other elements into a structure from the Materials Project or the Crystallography Open Database and relaxing it with the learned potential PET-OMat"}, "values": {"band_gap_eV": 0.97, "gap_type": "indirect", "valence_top_at": "near k = (0, 0, 0.71)", "conduction_bottom_at": "zone-boundary point k = (1, 0, 0)", "least_direct_gap_eV": 1.02, "least_direct_gap_at": "zone-boundary point k = (1, 0, 0)", "band_gap_with_spin_orbit_eV": 0.76, "least_direct_gap_with_spin_orbit_eV": 0.81}, "ground_state": {"method": "r²SCAN+rVV10", "program": "dft", "energy_above_hull_meV_per_atom": 6, "band_gap_eV": 0.78, "band_gap_with_spin_orbit_eV": 0.57, "magnetic_order": "none"}, "notes_on_the_results": {"notes": ["At their nearest, the two edges' k-points lie 0.29 Å⁻¹ apart."]}, "run_times": {"this_property": ["HSE06 single point with band energies, 2 runs (8 atoms): 12 s (3×3×3 k-mesh, bands at 2 k-points) and 72 s (5×5×5 k-mesh, bands at 3 k-points) on 16 vCPUs (Intel Xeon).", "HSE06+SOC single point with band energies (8 atoms, 3×3×3 k-mesh, bands at 2 k-points): 2.5 min on 16 vCPUs (Intel Xeon).", "Together these used 63 vCPU-minutes."]}}